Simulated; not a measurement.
{"subject": "A step of wet etching: the Ge–O bond of Ge(OH)₃–OGeH₃, attacked in water by OH⁻, with 3 further water molecules", "context": "The cluster is a free molecule that stands for one site of GeO₂, with no lattice to hold it. The etchant is met in TMAH, KOH and ammonia baths. Clusters and etchants are crossed systematically, so this needn't be a workable etch, and one step's rate isn't a film's etch rate.", "cluster_smiles": "[OH][Ge:1]([OH])([OH])[O:2][GeH3]", "etchant_smiles": "[OH-:3]", "numbered_atoms": "1 is the centre, 2 leaves it, and 3 or an atom like it attacks. Protons on N, O, S and halogens are free to move, so the names are of the starting forms.", "total_charge": -1, "method": {"search": "A learned potential (OrbMol-v2), with a correction for the solvent that we fitted to DFT, searched at random for the complexes, intermediates and saddles, with protons passing directly or by way of the other molecules. It kept only paths on which the named etchant breaks the named bond, though a water may bind the centre too, and which leave the cluster's other bonds whole. So an attack by another of the molecules, on another bond or on a capping group may be faster. Most of that search ran on a quicker network that we taught to copy the potential, which then refined the lowest. All structures are closed shells, so no path by way of radicals, or of the solid's own electrons and holes, was searched.", "structures_and_vibrations": "B3LYP-D4 in PySCF, in a C-PCM continuum of water with SMD's radii (but at least 2 Å for metals), then converged the lowest candidates, followed each saddle downhill to both its ends by relaxations in short steps, and gave the vibrations, by differences of its forces. Its basis is def2-SVP on H to F, and def2-TZVP on heavier atoms without the main groups' f functions, with diffuse functions on N, chalcogens and halogens. Every structure, vibration and energy here is from DFT or beyond. ", "energies": "Final energies are single points by PySCF, in the def2-TZVPD basis with density fitting, in SMD's continuum of water at 25 °C, with SMD18's radii for Br and I and at least 2 Å for each metal. Elements past Kr have def2's scalar-relativistic core potentials, and there is no other relativity, no spin–orbit coupling and no counterpoise correction. The second continuum is C-PCM, with 1.2 times the van der Waals radii (1.32 Å for H, and at least 2.4 Å for metals) and no surface tensions. The values in a vacuum are on the same structures. There most ions with two or more negative charges don't bind their last electrons, which only the basis holds in. CCSD(T) is a composite estimate of its basis limit in a vacuum, with ωB97M-V's solvation energy added: Hartree–Fock in quadruple zeta, MP2's correlation extrapolated from triple and quadruple zeta (both by PySCF), and Psi4's DLPNO-CCSD(T) less its local MP2 in triple zeta, with its normal cut-offs, but for a tight one on pairs and looser ones on triples. The bases are jun-cc-pV(n+d)Z for H, B to F and Al to Cl, cc-pwCVnZ for the d block, and aug-cc-pwCVnZ less its highest diffuse shell for the heavier p block, with core potentials from Cu on. The d block's outer cores and the heavier p block's d shells are correlated, and other cores are frozen. On 14 small reactions of ours, the local approximation was 0.014 eV (0.6% of their mean size) from canonical CCSD(T) on average, and at most 0.04 eV (3%), and bound every complex a little too weakly.", "charges_and_bond_orders": "Charges, Wiberg's bond orders (both in intrinsic atomic orbitals) and frontier levels are ωB97M-V's in SMD. Atoms are numbered by their lines in that point's own structure, and angles are in degrees.", "free_energies": "A free energy adds to each method's energy the zero-point and thermal terms of a rigid rotor and harmonic oscillator, with Grimme's free-rotor entropy for soft modes, at 1 mol/L. Each state is the lowest arrangement that was found for it, with no symmetry number or entropy of conformers, so values are for one bond. Changes of conformer and of hydrogen bonds, the moves of protons away from an intermediate's centre or within the reactants' and products' complexes, and a metal's uptake of water are all taken to be fast.", "barriers_and_rates": "The barrier is the largest rise in free energy along the path, from the separate reactants, their complex, or any intermediate that is reached before that rise's top. B3LYP-D4, with estimated thermal terms, judges which minima off the path are so reached. But where such a minimum seemed deep enough to raise the barrier, and its way in lay within about 30 kJ/mol of that top, ωB97M-V at 25 °C settles it for all methods. Every method's barrier is along the path that is lowest by ωB97M-V, which needn't be its own lowest. Rates are Eyring's, with no tunnelling or recrossing. The continuum is that of pure water at 25 °C at every temperature, which is a rough stand-in for a hot or concentrated bath, and its own entropy is counted in the energy. Bringing molecules together costs a gas's entropy here, so a barrier from the separate reactants probably grows too fast with temperature, by roughly 15 kJ/mol in 100 K, and these rates give no reliable activation energy."}, "known_errors": "These calculations missed their check against measurements, in every method. On 31 measured rates of molecules in water, ωB97M-V's barriers are 13 kJ/mol (17%) off on average, which is over a hundredfold in rate. It orders 49 of 53 clearly different pairs of molecules' rates rightly, but its differences are about as far off as the measured ones are large. Against 19 etch rates of Si, Ge and their compounds, each taken as one site's barrier, it's 27 kJ/mol (30%) off, and orders only 16 of 21 clear pairs rightly, so it doesn't predict selectivities. Its 22 activation energies are 30 kJ/mol (51%) too low on average. No molecule tested an oxidation, fluoride's attack on Si, or any bond of Si or Ge but Si–O, and nothing tested HfO₂, ZrO₂, a low-k film or any III–V compound but AlN. Water's own path also runs in such a bath, so a barrier above water's doesn't mean that this etchant slows the step. In our own tests, three new searches in place of the one, with an earlier and less thorough way of following them up, moved 102 barriers by 4 kJ/mol (6%) on average, 13 of them by over 10, and by at most 26. Converging and vibrating the structures again in a triple-zeta basis on every atom moved 21 smaller cases' barriers by 1.2 kJ/mol (1.4%) on average, and by at most 4. The forces leave out the grid's response. Adding it, on a finer grid, moved 34 structures' free energies by 0.3 kJ/mol on average (0.4% of a typical barrier), and by at most 3.", "separate_reactants": {"about": "The zero of every level is the cluster alone at 1 mol/L, and the etchant together with its waters at 1 mol/L, each in the continuum.", "cluster": {"centre": "Ge2", "centre's_charge": 1.78, "centre's_neighbours": [{"atoms": "Ge2–O5", "group": "O(Ge), which leaves", "length_ang": 1.753, "bond_order": 0.81, "charge": -0.94, "hydrogen_bonds_accepted": 0}, {"atoms": "Ge2–O1", "group": "OH", "length_ang": 1.778, "bond_order": 0.77, "charge": -0.87, "hydrogen_bonds_accepted": 0, "angle_from_the_leaving_atom": 114}, {"atoms": "Ge2–O3", "group": "OH", "length_ang": 1.778, "bond_order": 0.76, "charge": -0.87, "hydrogen_bonds_accepted": 0, "angle_from_the_leaving_atom": 114}, {"atoms": "Ge2–O4", "group": "OH", "length_ang": 1.779, "bond_order": 0.77, "charge": -0.87, "hydrogen_bonds_accepted": 0, "angle_from_the_leaving_atom": 103}], "highest_filled_eV": -10.883, "lowest_empty_eV": 0.507}, "etchant_with_its_waters": {"molecules": "OH⁻ + 3 H₂O", "highest_filled_eV": -9.85}}, "mechanism": "associative: the centre takes a new group, and the bond breaks afterwards", "lowest_path_found": [{"point": "the reactants' complex", "molecules": "Ge₂H₅O₄⁻ + 4 H₂O", "free_energy_at_25_C_kJ_per_mol": {"ωB97M-V": -5.0, "PBE0-D3(BJ)": -8.9, "r²SCAN-D4": -12.9, "LC-ωPBE-D3(BJ)": -0.5, "ωB97M-V in C-PCM": -10.2}, "energy_without_thermal_terms_by_ωB97M-V_kJ_per_mol": -84.1, "centre": "Ge2", "centre's_charge": 1.69, "centre's_neighbours": [{"atoms": "Ge2–O5", "group": "O(Ge), which leaves", "length_ang": 1.798, "bond_order": 0.71, "charge": -0.97, "hydrogen_bonds_accepted": 0}, {"atoms": "Ge2–O1", "group": "OH", "length_ang": 1.79, "bond_order": 0.75, "charge": -0.91, "hydrogen_bonds_accepted": 0, "angle_from_the_leaving_atom": 106}, {"atoms": "Ge2–O3", "group": "OH", "length_ang": 1.79, "bond_order": 0.75, "charge": -0.91, "hydrogen_bonds_accepted": 0, "angle_from_the_leaving_atom": 107}, {"atoms": "Ge2–O4", "group": "O", "length_ang": 1.729, "bond_order": 0.96, "charge": -1.03, "hydrogen_bonds_accepted": 2, "angle_from_the_leaving_atom": 112}], "imaginary_modes_counted_as_real_per_cm": ["8i"]}, {"point": "saddle 1", "what": "Between the two ends of its descents, Ge2–O10 forms and H21 moves from O10 to O9.", "unstable_mode_per_cm": "175i", "that_mode_mostly_changes": ["O9–H21", "O10–H21"], "free_energy_at_25_C_kJ_per_mol": {"ωB97M-V": 28.3, "PBE0-D3(BJ)": 30.0, "r²SCAN-D4": 16.5, "LC-ωPBE-D3(BJ)": 37.0, "ωB97M-V in C-PCM": 13.3}, "energy_without_thermal_terms_by_ωB97M-V_kJ_per_mol": -50.4, "centre": "Ge2", "centre's_charge": 1.7, "centre's_neighbours": [{"atoms": "Ge2–O5", "group": "O(Ge), which leaves", "length_ang": 1.825, "bond_order": 0.66, "charge": -0.98, "hydrogen_bonds_accepted": 0}, {"atoms": "Ge2–O1", "group": "OH", "length_ang": 1.806, "bond_order": 0.72, "charge": -0.89, "hydrogen_bonds_accepted": 0, "angle_from_the_leaving_atom": 92}, {"atoms": "Ge2–O3", "group": "OH", "length_ang": 1.795, "bond_order": 0.74, "charge": -0.91, "hydrogen_bonds_accepted": 0, "angle_from_the_leaving_atom": 96}, {"atoms": "Ge2–O4", "group": "OH", "length_ang": 1.798, "bond_order": 0.74, "charge": -0.91, "hydrogen_bonds_accepted": 0, "angle_from_the_leaving_atom": 95}, {"atoms": "Ge2–O10", "group": "OH₂", "length_ang": 2.185, "bond_order": 0.32, "charge": -0.78, "hydrogen_bonds_accepted": 0, "angle_from_the_leaving_atom": 174}], "other_changing_bonds": [{"atoms": "O9–H21", "length_ang": 1.369, "bond_order": 0.3}, {"atoms": "O10–H21", "length_ang": 1.094, "bond_order": 0.55}]}, {"point": "intermediate 1", "what": "an adduct", "molecules": "Ge₂H₇O₅⁻ + 3 H₂O", "free_energy_at_25_C_kJ_per_mol": {"ωB97M-V": -12.2, "PBE0-D3(BJ)": -3.5, "r²SCAN-D4": -15.7, "LC-ωPBE-D3(BJ)": -1.8, "ωB97M-V in C-PCM": -20.6}, "energy_without_thermal_terms_by_ωB97M-V_kJ_per_mol": -100.0, "centre": "Ge2", "centre's_charge": 1.7, "centre's_neighbours": [{"atoms": "Ge2–O5", "group": "O(Ge), which leaves", "length_ang": 1.881, "bond_order": 0.58, "charge": -0.94, "hydrogen_bonds_accepted": 1}, {"atoms": "Ge2–O1", "group": "OH", "length_ang": 1.835, "bond_order": 0.66, "charge": -0.86, "hydrogen_bonds_accepted": 1, "angle_from_the_leaving_atom": 89}, {"atoms": "Ge2–O3", "group": "OH", "length_ang": 1.888, "bond_order": 0.6, "charge": -0.94, "hydrogen_bonds_accepted": 0, "angle_from_the_leaving_atom": 178}, {"atoms": "Ge2–O4", "group": "OH", "length_ang": 1.838, "bond_order": 0.65, "charge": -0.86, "hydrogen_bonds_accepted": 1, "angle_from_the_leaving_atom": 90}, {"atoms": "Ge2–O10", "group": "OH", "length_ang": 1.822, "bond_order": 0.69, "charge": -0.89, "hydrogen_bonds_accepted": 0, "angle_from_the_leaving_atom": 90}]}, {"point": "saddle 2", "what": "Between the two ends of its descents, Ge2–O5 breaks.", "unstable_mode_per_cm": "87i", "that_mode_mostly_changes": ["Ge2–O5"], "free_energy_at_25_C_kJ_per_mol": {"ωB97M-V": 27.0, "PBE0-D3(BJ)": 26.8, "r²SCAN-D4": 16.4, "LC-ωPBE-D3(BJ)": 33.5, "ωB97M-V in C-PCM": 15.4}, "energy_without_thermal_terms_by_ωB97M-V_kJ_per_mol": -54.8, "centre": "Ge2", "centre's_charge": 1.74, "centre's_neighbours": [{"atoms": "Ge2–O5", "group": "O(Ge), which leaves", "length_ang": 2.642, "bond_order": 0.13, "charge": -0.97, "hydrogen_bonds_accepted": 3}, {"atoms": "Ge2–O1", "group": "OH", "length_ang": 1.793, "bond_order": 0.74, "charge": -0.89, "hydrogen_bonds_accepted": 0, "angle_from_the_leaving_atom": 169}, {"atoms": "Ge2–O3", "group": "OH", "length_ang": 1.779, "bond_order": 0.77, "charge": -0.88, "hydrogen_bonds_accepted": 0, "angle_from_the_leaving_atom": 71}, {"atoms": "Ge2–O4", "group": "OH", "length_ang": 1.783, "bond_order": 0.75, "charge": -0.87, "hydrogen_bonds_accepted": 1, "angle_from_the_leaving_atom": 84}, {"atoms": "Ge2–O7", "group": "OH", "length_ang": 1.787, "bond_order": 0.75, "charge": -0.87, "hydrogen_bonds_accepted": 0, "angle_from_the_leaving_atom": 81}]}, {"point": "the products' complex", "molecules": "GeH₃O₄⁻ + GeH₄O + 3 H₂O", "free_energy_at_25_C_kJ_per_mol": {"ωB97M-V": 2.8, "PBE0-D3(BJ)": 0.0, "r²SCAN-D4": -7.0, "LC-ωPBE-D3(BJ)": 9.4, "ωB97M-V in C-PCM": -1.6}, "energy_without_thermal_terms_by_ωB97M-V_kJ_per_mol": -78.9, "centre": "Ge2", "centre's_charge": 1.7, "centre's_neighbours": [{"atoms": "Ge2–O5", "group": "OH(Ge), which leaves", "length_ang": 3.545, "bond_order": 0, "charge": -0.83, "hydrogen_bonds_accepted": 2}, {"atoms": "Ge2–O1", "group": "OH", "length_ang": 1.795, "bond_order": 0.73, "charge": -0.92, "hydrogen_bonds_accepted": 0}, {"atoms": "Ge2–O3", "group": "OH", "length_ang": 1.802, "bond_order": 0.72, "charge": -0.92, "hydrogen_bonds_accepted": 0}, {"atoms": "Ge2–O4", "group": "O", "length_ang": 1.726, "bond_order": 0.99, "charge": -1.04, "hydrogen_bonds_accepted": 2}, {"atoms": "Ge2–O9", "group": "OH", "length_ang": 1.798, "bond_order": 0.73, "charge": -0.89, "hydrogen_bonds_accepted": 0}]}], "barrier": {"at_25_C_kJ_per_mol": {"ωB97M-V": 39.2, "PBE0-D3(BJ)": 38.9, "r²SCAN-D4": 32.1, "LC-ωPBE-D3(BJ)": 37.5, "ωB97M-V in C-PCM": 36.0}, "range_over_the_methods_kJ_per_mol": 7.1, "that_range_as_percent_of_ωB97M-V's_barrier": 18, "by_ωB97M-V_it_runs": "from intermediate 1 to saddle 2", "its_parts_by_ωB97M-V_kJ_per_mol": {"energy_in_a_vacuum": 47.7, "the_continuum": -2.6, "zero_point_energy": -5.6, "thermal_enthalpy": -1.0, "minus_T_times_entropy": 0.8}, "the_same_rise_by_the_structures'_B3LYP-D4_kJ_per_mol": 31.8}, "rates": [{"celsius": 25, "barrier_by_ωB97M-V_kJ_per_mol": 39.2, "log10_of_the_rate_per_second_with_1_mol_per_L_of_etchant": {"ωB97M-V": 5.9, "PBE0-D3(BJ)": 6.0, "r²SCAN-D4": 7.2, "LC-ωPBE-D3(BJ)": 6.2, "ωB97M-V in C-PCM": 6.5}}, {"celsius": 80, "barrier_by_ωB97M-V_kJ_per_mol": 41.0, "log10_of_the_rate_per_second_with_1_mol_per_L_of_etchant": {"ωB97M-V": 6.8, "PBE0-D3(BJ)": 6.5, "r²SCAN-D4": 8.1, "LC-ωPBE-D3(BJ)": 5.5, "ωB97M-V in C-PCM": 7.5}}], "net_reaction": {"about": "That bond's reaction with the neutral reagent, between separate molecules in the continuum with no explicit water, each at 1 mol/L but for water, which is pure. Against eight measured equilibria, ωB97M-V's net reactions are 28 kJ/mol (109%) too favourable for the four in which HF replaces a borate's OH, and 6 (47%) off on average for the rest.", "smiles": "O + [OH][Ge]([OH])([OH])[O][GeH3] >> [OH][GeH3] + [OH][Ge]([OH])([OH])[OH]", "free_energy_at_25_C_kJ_per_mol": {"ωB97M-V": -1.4, "PBE0-D3(BJ)": -2.0, "r²SCAN-D4": -2.5, "LC-ωPBE-D3(BJ)": -0.4, "CCSD(T)": 0.4, "ωB97M-V in C-PCM": 0.5}, "energy_without_thermal_terms_by_ωB97M-V_kJ_per_mol": 11.5}, "other_saddles_or_held_points": {"about": "These are the structures' own B3LYP-D4 energies, with no thermal terms, above the reactants' complex. None is on the paths above.", "list": [{"between": ["the products' complex", "an adduct"], "is_a_saddle": true, "energy_kJ_per_mol": 56.0, "changing_bonds_ang": ["Ge–O 2.35", "O–H 1.49", "O–H 1.04"]}, {"between": ["intermediate 1", "an adduct"], "is_a_saddle": true, "energy_kJ_per_mol": 58.8, "changing_bonds_ang": ["O–H 1.05", "O–H 1.46", "O–H 1.19", "O–H 1.24"]}]}, "starts_in_the_search": 9546, "series": ["Ge–OGeH₃, with OH or Cl on the centre, in which what changes is the number of Cl groups on the centre", "Ge(OH)–OGeH₃, with OH or OGeH₃ on the centre, in which what changes is the number of OGeH₃ groups on the centre", "Ge–OGeH₃, with GeH₃ or OH on the centre, in which what changes is the number of OH groups on the centre", "Ge(OH)₃ bound to a bridge or a halogen, in which what changes is the group that leaves", "Ge(OH)₃–OGeH₃ with each etchant"], "structures_ang": {"the separate cluster": ["O 0.751 0.957 1.778", "Ge 0.518 -0.441 0.703", "O 2.046 -0.387 -0.206", "O 0.277 -1.965 1.586", "O -0.917 -0.340 -0.299", "Ge -1.359 0.875 -1.596", "H -0.001 1.093 2.377", "H 2.109 -1.090 -0.872", "H 0.998 -2.139 2.215", "H -2.833 0.562 -1.876", "H -1.140 2.277 -1.008", "H -0.447 0.598 -2.801"], "the reactants' complex": ["O -2.014 1.824 0.600", "Ge -0.974 0.372 0.716", "O -1.754 -0.485 2.081", "O -0.824 -0.548 -0.741", "O 0.627 0.939 1.305", "Ge 2.244 0.615 0.549", "O 0.329 -2.847 -0.314", "O -0.141 0.961 -2.757", "O -1.089 3.236 -1.590", "O -0.539 -2.962 2.265", "H -1.719 2.391 -0.155", "H -1.360 -1.385 2.196", "H -0.097 -1.946 -0.512", "H 3.229 1.388 1.440", "H 2.513 -0.901 0.584", "H 2.235 1.150 -0.893", "H 1.282 -2.671 -0.302", "H -0.383 0.347 -1.984", "H 0.828 0.985 -2.759", "H -0.696 2.455 -2.062", "H -0.330 3.780 -1.331", "H -0.202 -3.000 1.330", "H -1.165 -3.698 2.336"], "saddle 1": ["O -1.168 2.655 0.803", "Ge -1.073 0.944 0.234", "O -0.957 -0.411 1.404", "O -0.677 0.624 -1.491", "O -2.882 0.854 0.013", "Ge -3.863 -0.656 -0.022", "O 2.088 0.494 -1.898", "O 2.964 -1.681 -0.546", "O 1.678 -0.919 1.592", "O 1.060 1.239 0.602", "H -0.269 2.959 1.001", "H -0.016 -0.692 1.581", "H 0.285 0.567 -1.684", "H -4.148 -1.106 1.424", "H -3.103 -1.749 -0.798", "H -5.169 -0.268 -0.741", "H 2.465 -0.343 -1.514", "H 2.566 -2.514 -0.840", "H 2.494 -1.450 0.324", "H 2.159 -0.848 2.428", "H 1.430 0.324 1.075", "H 2.578 0.674 -2.714", "H 1.559 1.302 -0.235"], "intermediate 1": ["O -0.988 -1.258 -1.164", "Ge -0.983 -0.657 0.569", "O -1.287 -2.420 1.171", "O 0.623 -0.549 1.456", "O -0.739 1.094 -0.073", "Ge -1.081 2.606 0.847", "O 1.456 -2.572 -1.601", "O 1.192 1.425 -1.897", "O 2.705 -0.345 -0.361", "O -2.491 -0.125 1.443", "H -0.907 -0.498 -1.762", "H -0.715 -3.045 0.701", "H 0.753 -1.366 1.962", "H -2.573 2.959 0.702", "H -0.700 2.410 2.327", "H -0.199 3.683 0.187", "H 0.550 -2.203 -1.500", "H 0.457 1.335 -1.226", "H 1.447 2.358 -1.866", "H 2.315 0.325 -0.967", "H 2.031 -0.405 0.357", "H -2.882 -0.885 1.901", "H 2.015 -1.867 -1.206"], "saddle 2": ["O -2.765 0.192 -2.442", "Ge -1.302 -0.066 -1.438", "O -2.092 -0.817 -0.032", "O -0.649 1.578 -1.214", "O 0.550 -0.739 0.322", "Ge 1.339 -2.315 0.566", "O -0.275 -1.091 -2.481", "O 0.063 0.527 2.569", "O 1.955 1.257 -0.481", "O -1.346 2.597 1.348", "H -2.567 0.679 -3.257", "H -1.327 -1.022 0.548", "H 0.320 1.572 -0.994", "H 0.311 -3.342 1.101", "H 1.905 -2.821 -0.785", "H 2.497 -2.171 1.583", "H 0.551 -1.304 -2.016", "H 0.280 0.021 1.717", "H 0.920 0.805 2.922", "H 2.172 1.803 0.290", "H 1.509 0.421 -0.102", "H -0.853 1.911 1.856", "H -1.196 2.327 0.418"], "the products' complex": ["O -1.764 0.992 0.846", "Ge -1.549 -0.746 1.244", "O -0.314 -0.864 2.551", "O -1.211 -1.760 -0.111", "O 0.542 1.458 -0.582", "Ge 1.139 3.062 -1.213", "O -0.441 -0.431 -2.240", "O 1.982 -0.262 1.056", "O -3.110 -1.067 2.077", "O 1.267 -2.653 -0.194", "H -0.966 1.302 0.353", "H 0.568 -0.651 2.162", "H 0.300 -2.370 -0.133", "H 1.537 3.824 0.056", "H -0.020 3.736 -1.966", "H 2.338 2.791 -2.138", "H -0.799 -0.951 -1.449", "H 1.533 0.397 0.475", "H 1.860 -1.119 0.584", "H -3.258 -2.015 2.214", "H 0.235 0.836 -1.297", "H -1.223 -0.114 -2.715", "H 1.355 -3.396 0.420"]}, "run_times": ["search by a learned potential (OrbMol-v2) plus a model of solvation, 3 runs (11 to 23 atoms): 112 to 1,073 s each on 16 vCPUs (AMD EPYC, Intel Xeon).", "convergence of saddles, with the descents to their ends, by B3LYP-D4 in C-PCM water, in PySCF, 8 runs (23 atoms): 222 to 787 s each on 8 vCPUs (AMD EPYC, Intel Xeon).", "relaxation of the lowest candidates by B3LYP-D4 in C-PCM water, in PySCF, 3 runs (23 atoms): 406 to 633 s each on 8 vCPUs (AMD EPYC).", "vibrations by B3LYP-D4 in C-PCM water, in PySCF, 6 runs (12 to 23 atoms): 163 to 872 s each on 16 vCPUs (AMD EPYC, Intel Xeon).", "def2-TZVPD single points in PySCF, in four functionals in SMD water, and in ωB97M-V also in C-PCM and a vacuum, 15 runs (3 to 23 atoms): 18 to 1,077 s each on 4 vCPUs (AMD EPYC, Intel Xeon).", "relaxation of the lowest candidates by B3LYP-D4 in C-PCM water, in PySCF, 5 runs (3 to 12 atoms): 17 to 258 s each on 4 vCPUs (AMD EPYC, Intel Xeon).", "vibrations by B3LYP-D4 in C-PCM water, in PySCF, 4 runs (3 to 11 atoms): 7 to 126 s each on 4 vCPUs (AMD EPYC).", "search by a learned potential (OrbMol-v2) plus a model of solvation, 3 runs (3 to 9 atoms): 10 to 198 s each on 4 vCPUs (AMD EPYC, Intel Xeon)."]}